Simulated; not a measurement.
{"material": "Si₀.₂₁₈₇₅Ge₀.₇₈₁₂₅/Ge on Si₀.₂₅Ge₀.₇₅(001)", "family": "junctions of silicon, germanium and tin", "design": {"substrate": "Si0.25Ge0.75", "face": "001", "first": "Si0.21875Ge0.78125", "second": "Ge"}, "junction": "Si₀.₂₁₈₇₅Ge₀.₇₈₁₂₅/Ge on Si₀.₂₅Ge₀.₇₅(001)", "substrate": "Si0.25Ge0.75", "face": "001", "method": "VASP. Each layer is strained to the substrate's lattice and relaxed in r²SCAN+rVV10. Its band edges are HSE06's, plus the shift that spin–orbit coupling gives the valence edge in r²SCAN. A superlattice of the two, relaxed in r²SCAN, lines them up. An alloy's conduction edge is the centre of its lowest unfolded valley. Its valence edge comes from the centre of its cell's three top levels, split again by the standard three-band formula, with its parents' calculated splitting under this strain and the cell's own strength of spin–orbit coupling.", "check_against_measurements": {"summary": "Against 19 measured junctions on (001), the barrier for holes missed by 0.10 eV on average, which passed narrowly. Most were measured by only one laboratory each, 17 have pure silicon as one side, and only three differ in tin, by up to 10%. The four barriers for electrons all join silicon to alloys with at most 35% germanium, so those in germanium-rich or tin alloys are unchecked, as are junctions of germanium with its tin alloys, the (110) face and the gaps.", "properties": {"barrier for holes": {"bar": "met", "least_change_taken_as_resolved": "0.2 eV"}, "barrier for electrons": {"bar": "missed, with only four measured junctions against the six needed, though those were 0.05 eV off on average", "least_change_taken_as_resolved": "0.2 eV"}}}, "limits": "The atoms are at rest and the interfaces abrupt. Each layer is taken as coherent and uniform, whether or not it could be grown so. This method's gaps are mostly too small, by up to about 0.3 eV in cubic III–V compounds, 0.5 in cubic II–VI ones and 0.9 in ZnO, so it can close a narrow gap that is really open. Against the centre of the top levels in cells of 256 atoms, in r²SCAN without spin–orbit coupling, an alloy's valence edge was mostly within 0.04 eV, but up to 0.12 too low in alloys of very unlike anions, whose highest, partly localised level lay up to 0.18 above it. The small cell also mixes the valleys, so the conduction edge can lie 0.3 eV above the cell's lowest level, and is then uncertain by about 0.1.", "definition": "A barrier is the step in energy that a carrier meets in passing from the first layer into the second, as the mean of the superlattice's two interfaces. For electrons it is the second layer's conduction edge less the first's, and for holes the first layer's valence edge less the second's.", "barriers_eV": {"HSE06": {"electrons": -0.008, "holes": -0.21}, "HSE06 with spin–orbit coupling": {"electrons": -0.008, "holes": -0.226}}, "alignment_as_calculated": "of type I, with both carriers in the second layer, though its smaller barrier is near enough to zero for the method's error to change the type", "first_layer": {"material": "Si0.21875Ge0.78125", "cell": "one special quasirandom structure of 32 atoms", "unstrained_a_by_Vegards_law_A": 5.602, "mean_strain_in_plane_percent": -0.11, "strain_along_growth_axis_percent": -0.06, "mean_tensile_stress_in_plane_GPa": -0.0, "mean_bond_lengths_A": {"Ge–Ge": 2.441, "Si–Ge": 2.4, "Si–Si": 2.369}, "band_gap_eV": {"HSE06": 1.018, "HSE06 with spin–orbit coupling": 0.938}, "HSE06_valleys_above_conduction_edge_eV": {"Δ": [0.01, 0.01, 0.0], "L": [0.07, 0.06, 0.06, 0.04], "X": [0.13, 0.13, 0.09], "Γ": [0.59]}, "splitting_of_top_two_valence_bands_from_its_parents_under_this_strain_eV": 0.011, "small_cells_own_highest_level_above_the_valence_edge_eV": 0.001, "structure_before_relaxing": {"cell_A": [[7.914, 0.0, 0.0], [0.0, 7.914, 0.0], [0.0, 0.0, 11.215]], "symbols": ["Ge", "Si", "Ge", "Si", "Ge", "Si", "Ge", "Si", "Ge", "Ge", "Si", "Ge", "Ge", "Ge", "Ge", "Ge", "Si", "Si", "Ge", "Ge", "Ge", "Ge", "Ge", "Ge", "Ge", "Ge", "Ge", "Ge", "Ge", "Ge", "Ge", "Ge"], "positions_A": [[0.0, 0.0, 0.701], [1.978, 0.0, 2.103], [1.978, 1.978, 3.505], [0.0, 1.978, 4.907], [0.0, 0.0, 6.309], [1.978, 0.0, 7.711], [1.978, 1.978, 9.112], [0.0, 1.978, 10.514], [0.0, 3.957, 0.701], [1.978, 3.957, 2.103], [1.978, 5.935, 3.505], [0.0, 5.935, 4.907], [0.0, 3.957, 6.309], [1.978, 3.957, 7.711], [1.978, 5.935, 9.112], [0.0, 5.935, 10.514], [3.957, 0.0, 0.701], [5.935, 0.0, 2.103], [5.935, 1.978, 3.505], [3.957, 1.978, 4.907], [3.957, 0.0, 6.309], [5.935, 0.0, 7.711], [5.935, 1.978, 9.112], [3.957, 1.978, 10.514], [3.957, 3.957, 0.701], [5.935, 3.957, 2.103], [5.935, 5.935, 3.505], [3.957, 5.935, 4.907], [3.957, 3.957, 6.309], [5.935, 3.957, 7.711], [5.935, 5.935, 9.112], [3.957, 5.935, 10.514]]}, "structure_after_relaxing": {"cell_A": [[7.914, 0.0, 0.0], [0.0, 7.914, 0.0], [0.0, 0.0, 11.197]], "symbols": ["Ge", "Si", "Ge", "Si", "Ge", "Si", "Ge", "Si", "Ge", "Ge", "Si", "Ge", "Ge", "Ge", "Ge", "Ge", "Si", "Si", "Ge", "Ge", "Ge", "Ge", "Ge", "Ge", "Ge", "Ge", "Ge", "Ge", "Ge", "Ge", "Ge", "Ge"], "positions_A": [[0.004, 0.023, 0.729], [1.996, -0.017, 2.1], [1.955, 1.947, 3.493], [0.005, 1.962, 4.886], [0.032, 0.024, 6.292], [1.971, 0.008, 7.699], [1.955, 1.942, 9.11], [0.009, 1.964, 10.51], [0.01, 3.933, 0.676], [1.97, 3.978, 2.123], [1.977, 5.968, 3.467], [0.03, 5.953, 4.864], [0.004, 3.934, 6.256], [1.973, 3.947, 7.703], [1.978, 5.969, 9.08], [0.005, 5.949, 10.503], [3.953, 0.001, 0.755], [5.918, 0.007, 2.078], [5.959, 1.94, 3.499], [3.953, 1.967, 4.893], [3.927, 0.001, 6.322], [5.945, 0.006, 7.693], [5.959, 1.971, 9.135], [3.948, 1.94, 10.533], [3.948, 3.956, 0.707], [5.945, 3.947, 2.099], [5.936, 5.969, 3.469], [3.927, 5.949, 4.87], [3.952, 3.958, 6.286], [5.94, 3.952, 7.698], [5.935, 5.944, 9.104], [3.952, 5.974, 10.526]]}}, "second_layer": {"material": "Ge", "cell": "four atoms", "unstrained_a_by_Vegards_law_A": 5.65, "mean_strain_in_plane_percent": -0.96, "strain_along_growth_axis_percent": 0.76, "mean_tensile_stress_in_plane_GPa": -1.5, "mean_bond_lengths_A": {"Ge–Ge": 2.437}, "band_gap_eV": {"HSE06": 0.8, "HSE06 with spin–orbit coupling": 0.704}, "HSE06_valleys_above_conduction_edge_eV": {"L": [0.0, 0.0, 0.0, 0.0], "Δ": [0.13, 0.13, 0.3], "Γ": [0.17], "X": [0.34, 0.34, 0.48]}, "r2SCAN_splitting_of_top_two_valence_bands_eV": 0.078, "structure_before_relaxing": {"cell_A": [[3.957, 0.0, 0.0], [0.0, 3.957, 0.0], [0.0, 0.0, 5.701]], "symbols": ["Ge", "Ge", "Ge", "Ge"], "positions_A": [[0.0, 0.0, 0.713], [1.978, 0.0, 2.138], [1.978, 1.978, 3.563], [0.0, 1.978, 4.989]]}, "structure_after_relaxing": {"cell_A": [[3.957, 0.0, 0.0], [0.0, 3.957, 0.0], [0.0, 0.0, 5.693]], "symbols": ["Ge", "Ge", "Ge", "Ge"], "positions_A": [[0.0, -0.0, 0.712], [1.978, 0.0, 2.135], [1.978, 1.978, 3.558], [-0.0, 1.978, 4.981]]}}, "superlattice_before_relaxing": {"cell_A": [[7.914, 0.0, 0.0], [0.0, 7.914, 0.0], [0.0, 0.0, 33.874]], "symbols": ["Ge", "Si", "Ge", "Si", "Ge", "Si", "Ge", "Si", "Ge", "Ge", "Si", "Ge", "Ge", "Ge", "Ge", "Ge", "Si", "Si", "Ge", "Ge", "Ge", "Ge", "Ge", "Ge", "Ge", "Ge", "Ge", "Ge", "Ge", "Ge", "Ge", "Ge", "Ge", "Si", "Ge", "Si", "Ge", "Ge", "Si", "Ge", "Si", "Si", "Ge", "Ge", "Ge", "Ge", "Ge", "Ge", "Ge", "Ge", "Ge", "Ge", "Ge", "Ge", "Ge", "Ge", "Ge", "Ge", "Ge", "Ge", "Ge", "Ge", "Ge", "Ge", "Ge", "Ge", "Ge", "Ge", "Ge", "Ge", "Ge", "Ge", "Ge", "Ge", "Ge", "Ge", "Ge", "Ge", "Ge", "Ge", "Ge", "Ge", "Ge", "Ge", "Ge", "Ge", "Ge", "Ge", "Ge", "Ge", "Ge", "Ge", "Ge", "Ge", "Ge", "Ge"], "positions_A": [[0.004, 0.023, 0.729], [1.996, 7.897, 2.1], [1.955, 1.947, 3.493], [0.005, 1.962, 4.886], [0.032, 0.024, 6.292], [1.971, 0.008, 7.699], [1.955, 1.942, 9.11], [0.009, 1.964, 10.51], [0.01, 3.933, 0.676], [1.97, 3.978, 2.123], [1.977, 5.968, 3.467], [0.03, 5.953, 4.864], [0.004, 3.934, 6.256], [1.973, 3.947, 7.703], [1.978, 5.969, 9.08], [0.005, 5.949, 10.503], [3.953, 0.001, 0.755], [5.918, 0.007, 2.078], [5.959, 1.94, 3.499], [3.953, 1.967, 4.893], [3.927, 0.001, 6.322], [5.945, 0.006, 7.693], [5.959, 1.971, 9.135], [3.948, 1.94, 10.533], [3.948, 3.956, 0.707], [5.945, 3.947, 2.099], [5.936, 5.969, 3.469], [3.927, 5.949, 4.87], [3.952, 3.958, 6.286], [5.94, 3.952, 7.698], [5.935, 5.944, 9.104], [3.952, 5.974, 10.526], [0.004, 0.023, 11.926], [1.996, 7.897, 13.297], [1.955, 1.947, 14.69], [0.005, 1.962, 16.083], [0.01, 3.933, 11.873], [1.97, 3.978, 13.321], [1.977, 5.968, 14.664], [0.03, 5.953, 16.061], [3.953, 0.001, 11.952], [5.918, 0.007, 13.275], [5.959, 1.94, 14.696], [3.953, 1.967, 16.09], [3.948, 3.956, 11.904], [5.945, 3.947, 13.296], [5.936, 5.969, 14.666], [3.927, 5.949, 16.067], [0.0, 0.0, 17.507], [1.978, 0.0, 18.931], [1.978, 1.978, 20.354], [0.0, 1.978, 21.777], [0.0, 0.0, 23.2], [1.978, 0.0, 24.623], [1.978, 1.978, 26.047], [0.0, 1.978, 27.47], [0.0, 0.0, 28.893], [1.978, 0.0, 30.316], [1.978, 1.978, 31.74], [0.0, 1.978, 33.163], [0.0, 3.957, 17.507], [1.978, 3.957, 18.931], [1.978, 5.935, 20.354], [0.0, 5.935, 21.777], [0.0, 3.957, 23.2], [1.978, 3.957, 24.623], [1.978, 5.935, 26.047], [0.0, 5.935, 27.47], [0.0, 3.957, 28.893], [1.978, 3.957, 30.316], [1.978, 5.935, 31.74], [0.0, 5.935, 33.163], [3.957, 0.0, 17.507], [5.935, 0.0, 18.931], [5.935, 1.978, 20.354], [3.957, 1.978, 21.777], [3.957, 0.0, 23.2], [5.935, 0.0, 24.623], [5.935, 1.978, 26.047], [3.957, 1.978, 27.47], [3.957, 0.0, 28.893], [5.935, 0.0, 30.316], [5.935, 1.978, 31.74], [3.957, 1.978, 33.163], [3.957, 3.957, 17.507], [5.935, 3.957, 18.931], [5.935, 5.935, 20.354], [3.957, 5.935, 21.777], [3.957, 3.957, 23.2], [5.935, 3.957, 24.623], [5.935, 5.935, 26.047], [3.957, 5.935, 27.47], [3.957, 3.957, 28.893], [5.935, 3.957, 30.316], [5.935, 5.935, 31.74], [3.957, 5.935, 33.163]]}, "superlattice_after_relaxing": {"cell_A": [[7.914, 0.0, 0.0], [0.0, 7.914, 0.0], [0.0, 0.0, 33.874]], "symbols": ["Ge", "Si", "Ge", "Si", "Ge", "Si", "Ge", "Si", "Ge", "Ge", "Si", "Ge", "Ge", "Ge", "Ge", "Ge", "Si", "Si", "Ge", "Ge", "Ge", "Ge", "Ge", "Ge", "Ge", "Ge", "Ge", "Ge", "Ge", "Ge", "Ge", "Ge", "Ge", "Si", "Ge", "Si", "Ge", "Ge", "Si", "Ge", "Si", "Si", "Ge", "Ge", "Ge", "Ge", "Ge", "Ge", "Ge", "Ge", "Ge", "Ge", "Ge", "Ge", "Ge", "Ge", "Ge", "Ge", "Ge", "Ge", "Ge", "Ge", "Ge", "Ge", "Ge", "Ge", "Ge", "Ge", "Ge", "Ge", "Ge", "Ge", "Ge", "Ge", "Ge", "Ge", "Ge", "Ge", "Ge", "Ge", "Ge", "Ge", "Ge", "Ge", "Ge", "Ge", "Ge", "Ge", "Ge", "Ge", "Ge", "Ge", "Ge", "Ge", "Ge", "Ge"], "positions_A": [[0.005, -0.007, 0.732], [2.001, 7.892, 2.094], [1.955, 1.947, 3.483], [0.006, 1.961, 4.881], [0.033, 0.025, 6.29], [1.97, 0.009, 7.699], [1.953, 1.941, 9.112], [0.01, 1.964, 10.513], [0.004, 3.962, 0.684], [1.975, 3.982, 2.115], [1.985, 5.967, 3.466], [0.031, 5.954, 4.858], [0.004, 3.934, 6.251], [1.972, 3.946, 7.703], [1.977, 5.97, 9.08], [0.006, 5.951, 10.508], [3.953, 0.001, 0.74], [5.914, 0.002, 2.072], [5.96, 1.938, 3.494], [3.952, 1.966, 4.887], [3.926, 0.005, 6.324], [5.946, 0.007, 7.694], [5.96, 1.97, 9.138], [3.946, 1.939, 10.535], [3.955, 3.954, 0.696], [5.941, 3.952, 2.103], [5.929, 5.973, 3.473], [3.925, 5.95, 4.878], [3.953, 3.955, 6.287], [5.942, 3.952, 7.699], [5.936, 5.944, 9.107], [3.951, 5.975, 10.529], [0.004, 0.025, 11.932], [1.996, 7.899, 13.304], [1.956, 1.945, 14.706], [-0.001, 1.963, 16.092], [0.013, 3.933, 11.876], [1.969, 3.976, 13.331], [1.976, 5.97, 14.67], [0.026, 5.954, 16.067], [3.952, 0.002, 11.957], [5.917, 0.009, 13.281], [5.957, 1.945, 14.7], [3.957, 1.969, 16.106], [3.944, 3.956, 11.907], [5.944, 3.946, 13.292], [5.937, 5.966, 14.664], [3.93, 5.946, 16.065], [0.003, 0.024, 17.495], [1.972, 0.004, 18.934], [1.977, 1.983, 20.351], [-0.004, 1.981, 21.771], [-0.001, 0.001, 23.196], [1.978, -0.0, 24.621], [1.978, 1.98, 26.046], [0.0, 1.983, 27.474], [-0.0, -0.0, 28.892], [1.981, -0.002, 30.309], [1.986, 1.965, 31.745], [0.007, 1.965, 33.164], [0.004, 3.935, 17.461], [1.97, 3.954, 18.914], [1.969, 5.931, 20.344], [-0.001, 5.933, 21.776], [-0.001, 3.956, 23.199], [1.979, 3.957, 24.62], [1.978, 5.933, 26.047], [-0.001, 5.93, 27.475], [-0.0, 3.956, 28.914], [1.987, 3.957, 30.335], [1.988, 5.947, 31.748], [-0.001, 5.947, 33.153], [3.952, -0.008, 17.52], [5.941, -0.003, 18.925], [5.936, 1.984, 20.338], [3.96, 1.982, 21.769], [3.958, -0.002, 23.191], [5.935, -0.001, 24.622], [5.936, 1.98, 26.047], [3.957, 1.981, 27.469], [3.958, 0.0, 28.887], [5.933, 0.002, 30.312], [5.929, 1.965, 31.756], [3.951, 1.939, 33.191], [3.951, 3.967, 17.496], [5.943, 3.961, 18.904], [5.943, 5.931, 20.344], [3.957, 5.932, 21.762], [3.958, 3.959, 23.195], [5.935, 3.957, 24.621], [5.936, 5.933, 26.047], [3.958, 5.932, 27.47], [3.958, 3.956, 28.899], [5.927, 3.954, 30.338], [5.927, 5.948, 31.746], [3.959, 5.973, 33.192]]}, "run_times": ["r²SCAN+rVV10 relaxation of a strained layer in VASP, 2 runs (4 to 32 atoms): 183 to 1,466 s each on 16 vCPUs (AMD EPYC, Intel Xeon).", "r²SCAN and HSE06 levels of a strained layer in VASP, 2 runs (4 to 32 atoms): 183 to 3,277 s each on 16 vCPUs (AMD EPYC, Intel Xeon).", "r²SCAN levels of a strained layer, without and with spin–orbit coupling, in VASP, 2 runs (4 to 32 atoms): 90 to 566 s each on 16 vCPUs (AMD EPYC).", "r²SCAN relaxation of the superlattice in VASP (96 atoms): 3,035 s on 60 vCPUs (AMD EPYC)."]}